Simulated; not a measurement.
{"formula": "LaTiTe3", "space_group": "C2/m", "property": "relaxed structure and formation energy", "method": {"name": "r²SCAN+rVV10", "program": "dft"}, "notes": ["A learned potential took the relaxation's first steps, and DFT finished it. No distortion of lower symmetry was looked for, except any that an order of spins or orbitals brings, so the crystal may be unstable against one.", "The values with spin–orbit coupling rest on a further run, with no atom moved and the spins started along c. All the others leave it out.", "The hull is built from a list of measured and predicted phases of these elements, in the same method. Most of those were relaxed by a learned potential and then loosely by DFT, which in a few left the potential's cell as it was.", "In our tests the cohesive energies of 22 transition metals missed by 0.4 eV per atom on average, and a compound carries its elements' errors in proportion.", "The states at the Fermi level are averaged over about 0.1 eV.", "A label such as Te1 counts that element's sites, in the structure's order.", "Our list of phases has no other structure of this formula, so none was compared.", "r²SCAN+rVV10 can give a metal moments that are too large, or that the real one lacks, and can choose the wrong order."], "caution": "Some of these results are doubtful; see the notes after them.", "values": {"formation_energy_eV_per_atom": -1.331, "energy_above_hull_meV_per_atom": 46, "cohesive_energy_eV_per_atom": 4.66, "band_gap_eV": 0.0, "states_at_fermi_level_per_eV_per_atom": 0.23, "unenhanced_sommerfeld_coefficient_mJ_per_K2_per_mol_of_atoms": 0.53, "density_g_per_cm3": 6.31, "volume_Å3_per_atom": 29.97, "magnetic_order": "ferromagnetic", "kind_of_order_is_decided_in_this_method": false, "net_moment_μB_per_formula_unit": 0.99, "formation_energy_with_spin_orbit_eV_per_atom": -1.325, "band_gap_with_spin_orbit_eV": 0.0, "states_at_fermi_level_with_spin_orbit_per_eV_per_atom": 0.23, "dimensions_of_bonding": 3, "is_polar": false, "nearest_neighbours_Å": {"Ti–Te": 2.78, "La–Te": 3.22}, "neighbours": {"La": "8 Te at 3.22 to 3.39 Å and 1 La at 3.81 Å", "Ti": "6 Te at 2.78 to 2.96 Å and 2 Ti at 3.42 Å [TiTe₆ octahedron, angles 79 to 104°]", "Te1": "3 Ti (1 at 2.78 and 2 at 2.80 Å) and 1 La at 3.38 Å", "Te2": "2 Ti at 2.87 Å (92° apart) and 3 La (2 at 3.22 and 1 at 3.30 Å)", "Te3": "1 Ti at 2.96 Å and 4 La (2 at 3.30 and 2 at 3.39 Å)"}, "shortest_distances_of_other_pairs_Å": {"La–Ti": 4.0}, "lowest_mixture_of_other_formulas": [{"formula": "La2Te3", "space_group": "Pnma", "share_of_atoms": 0.5, "formation_energy_eV_per_atom": -1.885, "structure_is_by_analogy": true}, {"formula": "Ti5Te8", "space_group": "C2/m", "share_of_atoms": 0.325, "formation_energy_eV_per_atom": -0.867, "structure_is_from": "the Materials Project"}, {"formula": "Ti3Te4", "space_group": "C2/m", "share_of_atoms": 0.175, "formation_energy_eV_per_atom": -0.875, "structure_is_from": "the Materials Project"}], "energy_above_that_mixture_meV_per_atom": 46}, "structure": {"cell": {"a": 15.88, "b": 4.139, "c": 9.12, "beta": 91.12}, "sites": [["La", "4i", 0.1044, 0, 0.4009], ["Ti", "4i", 0.2975, 0, 0.126], ["Te", "4i", 0.1295, 0, 0.0339], ["Te", "4i", 0.2463, 0, 0.6706], ["Te", "4i", 0.4481, 0, 0.3216]], "relaxed_in": "r²SCAN+rVV10", "before_relaxation": {"source": "a calculated one from the Alexandria database", "space_group": "C2/m", "cell": {"a": 16.015, "b": 4.139, "c": 9.162, "beta": 91.49}, "sites": [["La", "4i", 0.1039, 0, 0.3985], ["Ti", "4i", 0.2969, 0, 0.1296], ["Te", "4i", 0.131, 0, 0.0322], ["Te", "4i", 0.2466, 0, 0.6683], ["Te", "4i", 0.4463, 0, 0.3248]]}}, "notes_on_the_results": {"notes": ["Through its 8 Te, La shares faces with 3 La and 1 Ti, edges with 4 La and 2 Ti, and corners with 6 Ti. Through its 6 Te, Ti shares a face with 1 La, edges with 2 La and 4 Ti, and corners with 6 La.", "The formation energy is relative to double hcp La, ω-Ti (lower in r²SCAN+rVV10 than its usual form) and trigonal Te.", "The magnetic order is undecided, since the lowest states are too close to rank with confidence.", "It has no gap, as the valence and conduction bands overlap, by at least 0.33 eV.", "With spin–orbit coupling it has no gap, as the valence and conduction bands, of both spins together, overlap by at least 0.27 eV. Without it there is none, as they overlap by at least 0.33 eV. The two overlaps come from different k-points, so a change in them needn't all be the coupling's."], "on_the_method": {"known_error": "On compounds with a large volume per atom in our tests, it missed measured formation enthalpies by 0.06 eV per atom and volumes by 1.7% on average. Its competing phases and elements may have used any of our builds. Put on one zero, their energies agreed within 0.13 meV per atom in nine of ten, but about one magnetic run in fifty ended in another state."}}, "run_times": {"relaxation_and_ground_state": ["The learned potential PET-MAD, first guess at the structure, which DFT may not use (10 atoms): 13 s on 4 vCPUs (AMD EPYC).", "r²SCAN+rVV10 single point, 2 runs (10 atoms): 14 s (108 k-points, light settings) and 17 s (36 k-points, spin-polarised) on 4 vCPUs (AMD EPYC).", "r²SCAN+rVV10 single point, 18 runs (spin-polarised): from 9 s (20 atoms, 54 k-points, light settings) to 2.4 min (40 atoms, 96 k-points) on 16 vCPUs (AMD EPYC), summing to 9.0 min.", "r²SCAN+rVV10 relaxation, 2 runs (spin-polarised, 6 steps): 31 s (10 atoms, 144 k-points) and 2.6 min (40 atoms, 40 k-points) on 16 vCPUs (AMD EPYC).", "r²SCAN+rVV10 single point with band energies, 3 runs (10 atoms, 384 k-points, spin-polarised): from 32 s (bands at 31 k-points) to 50 s (bands at 229 k-points) on 16 vCPUs (AMD EPYC), summing to 1.9 min.", "r²SCAN+rVV10 single point with density of states (10 atoms, 80 k-points, 640-point k-mesh for the density of states, spin-polarised): 19 s on 16 vCPUs (AMD EPYC).", "r²SCAN+rVV10+SOC single point with density of states (10 atoms, 80 k-points, 640-point k-mesh for the density of states): 76 s on 16 vCPUs (AMD EPYC).", "r²SCAN+rVV10+SOC single point with band energies (10 atoms, 80 k-points, bands at 19 k-points): 43 s on 16 vCPUs (AMD EPYC).", "Together these used 4.4 vCPU-hours."]}}